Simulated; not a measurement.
{"conductor": "NbP (TaAs type)", "space_group": "I4_1md (109)", "shape": "a free-standing (100) film", "atoms_in_the_bare_cut's_repeat": "Nb8P8", "cover_on_the_upper_face": "O", "nominal_thickness_nm_at_r²SCAN's_lattice": 0.67, "series": ["The (100) films of NbP (TaAs type), with O on the upper face", "Covers on the 0.67 nm (100) film of NbP (TaAs type)"], "about": "The ballistic conductance counts the channels that are open along the current, with the atoms at rest. It's the most that this perfect periodic structure could pass, with ideal contacts, and isn't a resistivity: a real line conducts far less once it's longer than a mean free path, and roughness can scatter its surface's states most.", "method": "Plane-wave PAW DFT in VASP, in r²SCAN, PBEsol, RPBE and PBEsol+SOC, at 450 eV, with the datasets O, P and Nb_pv, about 13 Å of vacuum and no dipole correction. The structure is r²SCAN's, and in PBEsol and RPBE it's scaled evenly to that method's own bulk volume, without being relaxed again. PBEsol+SOC adds spin–orbit coupling to PBEsol's converged potential, without further self-consistency. The self-consistent run, which gives the work function, has a Gaussian smearing of 0.06 eV, and k-points that span 60 Å or more. In its fixed potential we took the bands and their slopes at 90 k-points in r²SCAN. Our own script then continued each level linearly across its cell of that mesh, found the chemical potential at 300 K, and averaged the number of open channels over the electrons' energies. The bulk's values are calculated likewise, along the same direction, with our tests' finer mesh and shorter step, which may still leave them a few per cent too high. The nominal thickness is that of a layer that holds the conductor's atoms at the bulk's mean volume for an atom. The adsorption energy is over the bare film and half of a molecule of O2, at 0 K and with no zero-point energy, so a negative one binds. 1 fΩ m² is 10⁻¹⁵ Ω m², and one quantum is 77.5 µS.", "structure_found_by": "It's a flat cut through the crystal. It keeps r²SCAN's bulk lattice along its plane, in the shortest repeat. PBEsol relaxed all its atoms, both as cut and from a shaken start with no symmetry. The shaken one ended no lower, to within 6 meV, so r²SCAN then relaxed the other. Longer repeats and other packings weren't searched, so it needn't be the lowest form, and a real film might reconstruct or break up. One O atom in each repeat was then set on the upper face at 6 places in turn, and the whole film was shaken and relaxed in PBEsol. Those ended up to 3.02 eV apart, and r²SCAN relaxed the lowest, in any symmetry that it nearly had and that cost it no energy. Other coverages, other orders and starts beneath the face weren't tried. The cover has one atom in each repeat of the bare film, or 2.6 per nm². It's perfectly ordered, so it changes the bands but scatters nothing. Its atoms lie 3.4 Å apart, in rows that are 11.5 Å apart and run at 0° to [010] and 90° to [001]. r²SCAN's relaxation has 0.1 eV of smearing, and k-points that span 40 Å or more. With those it also tried a start with parallel moments and one with mixed signs. The cell is 0.011 eV lower with moments, so it was relaxed again with them, and the other methods start from those. Each method's final run also started from larger moments, whose state is taken, with no further relaxation, if it's over 3 meV lower. Another magnetic order may be lower still.", "tests": "Our sums gave free electrons' exact conductance within 1% in one, two and three dimensions, but they can miscount at a node or a small gap, usually upwards, unless the mesh there is very fine. Several metals' bulk conductances are within about 1% of those that a second code, our DFT code, gave by another method, and CoSi's and CuAl2's within 3%. A finer mesh moved most tested bulks' by at most about 1%. In seven films, of Cu, Ru, Mo, NiAl, MoP, CoSi and NbAs, a cutoff of 600 eV, 5 Å more vacuum, denser k-points or a finer mesh for the bands moved r²SCAN's conductance by at most 1.1%, its excess energy by 0.4% and its work function by 0.03 eV (0.7%). ", "lab_check": "The conductance hasn't been checked against measurements. The work functions missed our check, on 24 clean faces of ten elements, in films of 1.5 nm or more, against Derry, Kern and Worth's recommended values (as arXiv:1902.07811 quotes them). On average r²SCAN's were 0.28 eV (5.9%) off, PBEsol's 0.20 eV (4.2%) and RPBE's 0.41 eV (8.7%), mostly too low, where our mark was 5%. Their changes between faces were 38 to 43% off, against a mark of 35%, though about 89% had the right sign.", "doubts": ["Some of these results are doubtful; see the notes after them."], "results": {"r²SCAN": {"ballistic_conductance_along": {"[010]": {"in_quanta_of_2e2_over_h_per_nm_of_width": 2.2, "per_area_of_the_cross_section_per_fOhm_m2": 0.255, "the_bulk's_per_fOhm_m2": 0.0568, "over_the_bulk's": 4.49, "over_the_bare_film's": 0.538, "quanta_with_the_chemical_potential_shifted_by_eV": {"-0.2": 2.91, "-0.1": 2.22, "+0.1": 2.43, "+0.2": 2.9}, "percent_in_the_up_spin": 51}, "[001]": {"in_quanta_of_2e2_over_h_per_nm_of_width": 2.04, "per_area_of_the_cross_section_per_fOhm_m2": 0.236, "the_bulk's_per_fOhm_m2": 0.0256, "over_the_bulk's": 9.21, "over_the_bare_film's": 0.853, "quanta_with_the_chemical_potential_shifted_by_eV": {"-0.2": 1.36, "-0.1": 1.83, "+0.1": 1.98, "+0.2": 1.67}, "percent_in_the_up_spin": 54}}, "density_of_states_at_the_chemical_potential_per_eV_and_atom_of_the_conductor": 0.417, "the_bulk's_density_of_states": 0.0444, "mean_of_the_two_faces'_work_functions_eV": 4.81, "adsorption_energy_eV_per_atom": -5.28, "moments_in_the_atoms'_spheres_muB": {"least": -0.08, "most": 0.37, "sum": 0.32}}, "PBEsol": {"lengths_scaled_by": 0.9912, "ballistic_conductance_along": {"[010]": {"in_quanta_of_2e2_over_h_per_nm_of_width": 2.49, "per_area_of_the_cross_section_per_fOhm_m2": 0.29, "the_bulk's_per_fOhm_m2": 0.0604, "over_the_bulk's": 4.81, "over_the_bare_film's": 0.598, "quanta_with_the_chemical_potential_shifted_by_eV": {"-0.2": 3.3, "-0.1": 2.67, "+0.1": 2.9, "+0.2": 3.18}}, "[001]": {"in_quanta_of_2e2_over_h_per_nm_of_width": 1.91, "per_area_of_the_cross_section_per_fOhm_m2": 0.222, "the_bulk's_per_fOhm_m2": 0.0272, "over_the_bulk's": 8.17, "over_the_bare_film's": 0.808, "quanta_with_the_chemical_potential_shifted_by_eV": {"-0.2": 1.13, "-0.1": 1.63, "+0.1": 2.02, "+0.2": 1.59}}}, "density_of_states_at_the_chemical_potential_per_eV_and_atom_of_the_conductor": 0.498, "the_bulk's_density_of_states": 0.0478, "mean_of_the_two_faces'_work_functions_eV": 4.77, "adsorption_energy_eV_per_atom": -5.19, "moments_in_the_atoms'_spheres_muB": "none"}, "RPBE": {"lengths_scaled_by": 1.0047, "ballistic_conductance_along": {"[010]": {"in_quanta_of_2e2_over_h_per_nm_of_width": 2.41, "per_area_of_the_cross_section_per_fOhm_m2": 0.277, "the_bulk's_per_fOhm_m2": 0.0584, "over_the_bulk's": 4.74, "over_the_bare_film's": 0.589, "quanta_with_the_chemical_potential_shifted_by_eV": {"-0.2": 3.25, "-0.1": 2.52, "+0.1": 2.58, "+0.2": 3.24}}, "[001]": {"in_quanta_of_2e2_over_h_per_nm_of_width": 1.93, "per_area_of_the_cross_section_per_fOhm_m2": 0.222, "the_bulk's_per_fOhm_m2": 0.0266, "over_the_bulk's": 8.34, "over_the_bare_film's": 0.811, "quanta_with_the_chemical_potential_shifted_by_eV": {"-0.2": 1.25, "-0.1": 1.63, "+0.1": 2.04, "+0.2": 1.67}}}, "density_of_states_at_the_chemical_potential_per_eV_and_atom_of_the_conductor": 0.51, "the_bulk's_density_of_states": 0.0503, "mean_of_the_two_faces'_work_functions_eV": 4.62, "adsorption_energy_eV_per_atom": -4.73, "moments_in_the_atoms'_spheres_muB": "none"}, "PBEsol+SOC": {"lengths_scaled_by": 0.9912, "ballistic_conductance_along": {"[010]": {"in_quanta_of_2e2_over_h_per_nm_of_width": 2.5, "per_area_of_the_cross_section_per_fOhm_m2": 0.291, "the_bulk's_per_fOhm_m2": 0.054, "over_the_bulk's": 5.39, "over_the_bare_film's": 0.614, "quanta_with_the_chemical_potential_shifted_by_eV": {"-0.2": 3.32, "-0.1": 2.67, "+0.1": 2.86, "+0.2": 3.13}}, "[001]": {"in_quanta_of_2e2_over_h_per_nm_of_width": 1.9, "per_area_of_the_cross_section_per_fOhm_m2": 0.221, "the_bulk's_per_fOhm_m2": 0.0248, "over_the_bulk's": 8.94, "over_the_bare_film's": 0.827, "quanta_with_the_chemical_potential_shifted_by_eV": {"-0.2": 1.13, "-0.1": 1.61, "+0.1": 2.0, "+0.2": 1.55}}}, "density_of_states_at_the_chemical_potential_per_eV_and_atom_of_the_conductor": 0.499, "the_bulk's_density_of_states": 0.0472}}, "agreement_on_the_conductance_per_area": {"[010]": {"range_across_methods_as_percent_of_their_mean": 13, "it_is": "above the bulk's in every method"}, "[001]": {"range_across_methods_as_percent_of_their_mean": 6, "it_is": "above the bulk's in every method"}}, "inside_the_film": {"about": "In r²SCAN. The shares of the conductance along [010] weigh each state by its projections on the atoms' spheres, which favour d orbitals.", "layers": 4, "spacings_of_the_top_layers_in_the_bulk_and_here_A": [[1.675, 1.591], [1.675, 1.744], [1.675, 1.545]], "the_cover": {"atoms_per_nm2": 2.6, "height_over_the_conductor's_highest_atom_A": 0.86, "bonds_within_1.25_times_its_shortest_A": {"Nb": [2.08, 2.08, 2.14]}, "percent_of_the_conductance": 1.0}, "percent_of_the_conductance_by_layer_from_the_top": [["Nb2P2", 19.3], ["Nb2P2", 19.9], ["Nb2P2", 19.9], ["Nb2P2", 39.9]]}, "structure_in_r²SCAN": {"repeat_A": [[3.3501, 0.0, 0.0], [0.0, 11.4742, 0.0]], "currents'_directions": {"[010]": [1.0, 0.0, 0.0], "[001]": [0.0, -1.0, 0.0]}, "atoms_A": [["P", -0.005, 1.86, 7.374], ["P", 1.67, 10.277, 7.502], ["Nb", -0.005, 8.473, 7.691], ["Nb", 1.67, 5.973, 7.666], ["P", 1.67, 7.674, 9.363], ["P", -0.005, 4.91, 9.146], ["Nb", 1.67, 2.922, 8.928], ["Nb", -0.005, 0.0, 8.976], ["P", -0.005, 2.0, 10.585], ["P", 1.67, 10.592, 10.8], ["Nb", -0.005, 8.611, 11.004], ["Nb", 1.67, 5.72, 10.998], ["P", 1.67, 7.581, 12.589], ["P", -0.005, 4.567, 12.523], ["Nb", 1.67, 2.716, 12.287], ["Nb", -0.005, 0.366, 12.352], ["O", 1.67, 0.92, 13.445]], "their_moments_muB": [0.0, 0.01, -0.08, 0.35, 0.0, -0.01, 0.0, 0.01, 0.0, 0.0, 0.01, -0.02, 0.0, 0.02, -0.01, 0.0, 0.0]}, "notes_on_the_results": {"doubts": ["It has moments in r²SCAN, unlike the bulk in these runs. r²SCAN tends to overestimate a metal's moments, so they may be too large or spurious.", "The methods differ by over half on the largest moment, which is part of their spread."]}, "run_times": ["r²SCAN relaxation of a bulk crystal, in VASP, 2 runs (4 atoms): 45 to 303 s each on 16 vCPUs (AMD EPYC, Intel Xeon).", "r²SCAN bands of a bulk crystal, in VASP (4 atoms): 7,764 s on 32 vCPUs (AMD EPYC).", "PBEsol relaxation of a bulk crystal, in VASP, 2 runs (4 atoms): 20 to 93 s each on 16 vCPUs (AMD EPYC).", "PBEsol bands of a bulk crystal, in VASP (4 atoms): 2,304 s on 32 vCPUs (AMD EPYC).", "RPBE relaxation of a bulk crystal, in VASP, 2 runs (4 atoms): 23 to 115 s each on 16 vCPUs (AMD EPYC).", "RPBE bands of a bulk crystal, in VASP (4 atoms): 3,705 s on 32 vCPUs (AMD EPYC).", "PBEsol bands with spin–orbit coupling of a bulk crystal, in VASP (4 atoms): 16,345 s on 32 vCPUs (Intel Xeon).", "PBEsol relaxation of a film, in VASP, 9 runs (16 to 17 atoms): 77 to 2,316 s each on 32 vCPUs (AMD EPYC, Intel Xeon).", "r²SCAN relaxation of a film, in VASP, 3 runs (16 to 17 atoms): 816 to 1,179 s each on 32 vCPUs (AMD EPYC, Intel Xeon).", "r²SCAN single point of a film, in VASP, 6 runs (16 to 17 atoms): 225 to 914 s each on 32 vCPUs (AMD EPYC, Intel Xeon).", "r²SCAN bands of a film, in VASP, 2 runs (16 to 17 atoms): 1,806 to 3,334 s each on 32 vCPUs (AMD EPYC).", "r²SCAN single point of a bulk crystal, in VASP (4 atoms): 216 s on 16 vCPUs (Intel Xeon).", "PBEsol bands of a film, in VASP (16 atoms): 1,101 s on 16 vCPUs (AMD EPYC).", "PBEsol single point of a bulk crystal, in VASP (4 atoms): 53 s on 16 vCPUs (Intel Xeon).", "RPBE bands of a film, in VASP, 2 runs (16 to 17 atoms): 464 to 1,271 s each on 32 vCPUs (AMD EPYC).", "RPBE single point of a bulk crystal, in VASP (4 atoms): 102 s on 16 vCPUs (AMD EPYC).", "PBEsol bands with spin–orbit coupling of a film, in VASP (16 atoms): 4,881 s on 16 vCPUs (Intel Xeon).", "PBEsol relaxation of a film, in VASP, which ended unfinished, 3 runs (17 atoms): 2,706 to 4,090 s each on 32 vCPUs (AMD EPYC, Intel Xeon).", "r²SCAN relaxation of a molecule, in VASP, 2 runs (2 atoms): 24 to 63 s each on 16 vCPUs (AMD EPYC).", "r²SCAN single point of a molecule, in VASP (2 atoms): 34 s on 16 vCPUs (AMD EPYC).", "PBEsol bands of a film, in VASP (17 atoms): 1,473 s on 32 vCPUs (Intel Xeon).", "PBEsol single point of a film, in VASP (17 atoms): 347 s on 32 vCPUs (Intel Xeon).", "PBEsol single point of a film, in VASP (16 atoms): 518 s on 16 vCPUs (AMD EPYC).", "PBEsol relaxation of a molecule, in VASP, 2 runs (2 atoms): 14 to 30 s each on 16 vCPUs (AMD EPYC).", "PBEsol single point of a molecule, in VASP (2 atoms): 14 s on 16 vCPUs (AMD EPYC).", "RPBE single point of a film, in VASP, 2 runs (16 to 17 atoms): 167 to 590 s each on 32 vCPUs (AMD EPYC).", "RPBE relaxation of a molecule, in VASP, 2 runs (2 atoms): 17 to 28 s each on 16 vCPUs (AMD EPYC).", "RPBE single point of a molecule, in VASP (2 atoms): 13 s on 16 vCPUs (AMD EPYC).", "PBEsol bands with spin–orbit coupling of a film, in VASP (17 atoms): 3,852 s on 32 vCPUs (AMD EPYC)."]}